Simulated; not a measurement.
{"series": "infrared bands: dissociative adsorption, as the top layers change (reaction: B₂H₆(g) → BH₃* + BH₃(g); crystal: Si; face: (001)-2×1; cover of the other sites: H; site: the two atoms of one dimer)", "what_changes": "the top layers", "about": "These values are gathered from the members' own records, and the series may have further members that aren't given here. A pair of members is compared in the methods that have both. The methods disagree on it if two put it in opposite orders, each by more than any stated margin, and it's otherwise too close to tell if one is within that margin. Signs are counted likewise. A percentage is null where the mean size is within the margin. Agreement between methods doesn't show that they're right.", "quantities": [{"quantity": "the harmonic wavenumber of the mean M–H stretch of MH₂, after the step, in cm⁻¹", "methods_and_checks": ["Plane-wave PAW DFT on slabs in VASP 6.6.1, with each method's force constants at its own minimum, for the atoms around the named group alone. In the quantity's name, M stands for an added group's central atom, A for one of the face's own atoms other than C, N, O or a chalcogen, and Hal for a halogen. A mean is over r²SCAN+rVV10's modes of that motion, by our code's assignment, whatever their phase or intensity, so neither it nor a highest mode need be where a member's band peaks. The other methods' modes are matched to those. Anharmonicity, which these values lack, lowers a stretch of H by about 4%, or more if it's hydrogen-bonded. Against 31 measured bands of groups on semiconductors, r²SCAN+rVV10's wavenumbers (with anharmonicity for stretches of H, and otherwise harmonic) are a median 0.6% off, or 12 cm⁻¹, with 12 too high. 30 are within 6%, and the worst is 7% off. Of 23 differences of 20 cm⁻¹ or more between like bands, 23 have the right sign, and their median error is 30%. That passed our marks, which were a median of 2.5%, nine in ten within 6%, four signs in five, and differences to 50%."], "members": [{"member": "the crystal's own, at the two atoms of one dimer (bare Si and bare Si)", "note": "Here it's the mean B–H stretch of BH₂ on two Si.", "r²SCAN+rVV10": 2558.0, "rev-vdW-DF2": 2500.0, "PBEsol": 2501.0}, {"member": "with its top layer of Ge, at the two atoms of one dimer (bare Ge and bare Ge)", "note": "Here it's the mean B–H stretch of BH₂ on two Ge.", "r²SCAN+rVV10": 2577.0, "rev-vdW-DF2": 2522.0, "PBEsol": 2517.0}], "agreement": {"margin": 10.0, "all methods": {"on_each_member's_sign": {"agree": 2, "disagree": 0}, "on_each_pair's_order": {"agree": 1, "disagree": 0}}, "rev-vdW-DF2 against r²SCAN+rVV10": {"on_each_member's_sign": {"agree": 2, "disagree": 0}, "on_each_pair's_order": {"agree": 1, "disagree": 0}, "mean_difference": -56.5, "mean_absolute_difference_as_percent_of_the_mean_size": 2.2, "mean_absolute_difference_in_changes_between_members_as_percent_of_their_mean_size": 15.8}, "PBEsol against r²SCAN+rVV10": {"on_each_member's_sign": {"agree": 2, "disagree": 0}, "on_each_pair's_order": {"agree": 1, "disagree": 0}, "mean_difference": -58.5, "mean_absolute_difference_as_percent_of_the_mean_size": 2.3, "mean_absolute_difference_in_changes_between_members_as_percent_of_their_mean_size": 15.8}}}, {"quantity": "the harmonic wavenumber of the mean scissor of MH₂, after the step, in cm⁻¹", "methods_and_checks": ["Plane-wave PAW DFT on slabs in VASP 6.6.1, with each method's force constants at its own minimum, for the atoms around the named group alone. In the quantity's name, M stands for an added group's central atom, A for one of the face's own atoms other than C, N, O or a chalcogen, and Hal for a halogen. A mean is over r²SCAN+rVV10's modes of that motion, by our code's assignment, whatever their phase or intensity, so neither it nor a highest mode need be where a member's band peaks. The other methods' modes are matched to those. Anharmonicity, which these values lack, lowers a stretch of H by about 4%, or more if it's hydrogen-bonded. Against 31 measured bands of groups on semiconductors, r²SCAN+rVV10's wavenumbers (with anharmonicity for stretches of H, and otherwise harmonic) are a median 0.6% off, or 12 cm⁻¹, with 12 too high. 30 are within 6%, and the worst is 7% off. Of 23 differences of 20 cm⁻¹ or more between like bands, 23 have the right sign, and their median error is 30%. That passed our marks, which were a median of 2.5%, nine in ten within 6%, four signs in five, and differences to 50%."], "members": [{"member": "the crystal's own, at the two atoms of one dimer (bare Si and bare Si)", "note": "Here it's the mean scissor of BH₂ on two Si.", "r²SCAN+rVV10": 1059.0, "rev-vdW-DF2": 1029.0, "PBEsol": 1006.0}, {"member": "with its top layer of Ge, at the two atoms of one dimer (bare Ge and bare Ge)", "note": "Here it's the mean scissor of BH₂ on two Ge.", "r²SCAN+rVV10": 1056.0, "rev-vdW-DF2": 1029.0, "PBEsol": 1006.0}], "agreement": {"margin": 10.0, "all methods": {"on_each_member's_sign": {"agree": 2, "disagree": 0}, "on_each_pair's_order": {"agree": 0, "disagree": 0, "too_close_to_tell": 1}}, "rev-vdW-DF2 against r²SCAN+rVV10": {"on_each_member's_sign": {"agree": 2, "disagree": 0}, "on_each_pair's_order": {"agree": 0, "disagree": 0, "too_close_to_tell": 1}, "mean_difference": -28.5, "mean_absolute_difference_as_percent_of_the_mean_size": 2.7, "mean_absolute_difference_in_changes_between_members_as_percent_of_their_mean_size": null}, "PBEsol against r²SCAN+rVV10": {"on_each_member's_sign": {"agree": 2, "disagree": 0}, "on_each_pair's_order": {"agree": 0, "disagree": 0, "too_close_to_tell": 1}, "mean_difference": -51.5, "mean_absolute_difference_as_percent_of_the_mean_size": 4.9, "mean_absolute_difference_in_changes_between_members_as_percent_of_their_mean_size": null}}}]}